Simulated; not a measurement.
{"formula": "V4Ni2N", "space_group": "Fd-3m", "property": "a calculation that gave no result", "of": {"calculation": "small strains"}, "method": {"name": "small strains, for the crystal as relaxed in r²SCAN", "program": "The DFT code for the ground state"}, "caution": "The crystal's structure or ground state is in some doubt; see the notes after the results.", "structure": {"origin_choice": 2, "cell": {"a": 10.782}, "sites": [["V", "16c", 0, 0, 0], ["V", "48f", 0.4435, 0.125, 0.125], ["Ni", "32e", 0.2067, 0.2067, 0.2067], ["N", "16d", 0.5, 0.5, 0.5]], "relaxed_in": "r²SCAN", "starting_structure": "a calculated one from the Materials Project"}, "ground_state": {"method": "r²SCAN", "program": "dft", "energy_above_hull_meV_per_atom": 0, "magnetic_order": "antiferromagnetic"}, "notes_on_the_results": {"notes": ["A strained cell's calculation didn't finish.", "The remaining notes are on the crystal's structure and ground state.", "DFT often gives a metal weak moments that the real one lacks, so this one's may not be real.", "In its magnetic order, a distortion shifts atoms by up to 0.05 Å, which is averaged out in the structure that is given."]}, "run_times": {"this_calculation": ["r²SCAN relaxation in a fixed cell for the elastic constants, unfinished (56 atoms, 144 k-points, spin-polarised): 5.1 h on 32 vCPUs (AMD EPYC)."]}}